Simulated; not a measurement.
{"formula": "Al3O3(PO4)", "space_group": "R3m", "property": "refractive index and optical absorption", "method": {"name": "r²SCAN by independent particles, moved to HSE06's gap, without excitons, local fields, phonons or spin–orbit coupling", "program": "dft", "known_error": "In our tests on 54 crystals with direct gaps over 1.2 eV, it missed the refractive index measured below the gap by 3% on average, while Abbe numbers were about a quarter too high, and absorption near the edge was often only half the measured."}, "notes": ["The onsets share the error of HSE06's gap. In our tests on 19 crystals other than halides to which it gave over 6 eV, HSE06 missed the measured gap, mostly an edge of absorption, by 0.65 eV on average, and was usually too narrow.", "The remaining notes are on the crystal's structure and ground state.", "The gap in r²SCAN is typically 20 to 30% too narrow, by our tests."], "structure": {"cell": {"a": 7.701, "c": 6.509}, "sites": [["Al", "9b", 0.1272, 0.8728, 0], ["P", "3a", 0, 0, 0.5832], ["O", "3a", 0, 0, 0.8266], ["O", "9b", 0.2063, 0.7937, 0.7723], ["O", "9b", 0.2245, 0.7755, 0.188]], "relaxed_in": "r²SCAN", "starting_structure": "a calculated one, made by putting other elements into a structure from the Materials Project or the Crystallography Open Database and relaxing it with the learned potential PET-OMat"}, "values": {"refractive_index_at_long_wavelengths": 1.64, "electronic_permittivity": 2.67, "refractive_index_at_589_nm": 1.65, "refractive_index_at_589_nm_by_polarisation": {"across c": 1.65, "along c": 1.64}, "birefringence_at_long_wavelengths": 0.013, "birefringence_at_589_nm": 0.014, "abbe_number": 88, "onset_of_direct_absorption_at_1_per_μm_eV": 7.81, "onset_above_band_gap_eV": 0.4, "onset_of_direct_absorption_at_10_per_μm_eV": 8.78, "direct_absorption_at_589_nm_per_μm": 0, "efficiency_of_an_ideal_solar_cell_0.5_μm_thick_by_direct_absorption_percent": 0.0}, "ground_state": {"method": "r²SCAN", "program": "dft", "energy_above_hull_meV_per_atom": 18, "magnetic_order": "none"}, "notes_on_the_results": {"notes": ["Every transition is moved up by 1.11 eV, which makes the least direct gap 7.49 eV, as in HSE06. The band gap in HSE06 is 7.41 eV, and without phonons nothing is absorbed between the two.", "The transition across r²SCAN's least direct gap, at Γ, is forbidden or nearly so: its Kane energy 2|p|²/m is under 0.01 eV. The first transition at that point whose mean Kane energy is 1 eV or more lies 0.29 eV higher.", "Direct absorption that is under 1 per μm, but can still matter in a thick piece, begins at the least direct gap of 7.49 eV.", "Some polarisation reaches 1 per μm at 7.79 eV, and at 8.30 eV all of them do, a spread of 0.50 eV. By axis, it is first reached at 7.79 eV across c and 8.30 eV along c.", "Up to 14 eV, the mean ε₂, smoothed, has peaks of 3.6 at 11.7 eV, 3.7 at 12.6 eV and 3.8 at 13.2 eV."]}, "run_times": {"this_property": ["HSE06 single point with band energies (11 atoms, 54 k-points, bands at 2 k-points): 12 s on 16 vCPUs (AMD EPYC).", "r²SCAN single point with independent-particle optics, 2 runs (11 atoms, 160 k-points): 12 s (1 k-point for the optics, 21 empty bands) and 4.2 min (30 empty bands) on 4 vCPUs (AMD EPYC).", "Together these used 21 vCPU-minutes."]}}